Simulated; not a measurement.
{"formula": "K2Co3(P2O7)2·2H2O", "space_group": "P2_1/c", "property": "electric field gradients and quadrupole couplings", "method": {"name": "r²SCAN+U (U = 2.3 eV on Co)", "program": "dft", "known_error": "In our tests on 74 crystals, none a known magnet or with a U, 83 quadrupole couplings lay typically 10% from the measured ones, but small ones can be far off, and in four salts with nearly degenerate d orbitals Fe's Mössbauer splittings were mostly 1.6 to 3 times too large."}, "notes": ["The gradients are for atoms at rest. Vzz is the tensor's principal value of largest size. A coupling is the size of eQVzz/h, for the isotope's tabulated quadrupole moment Q (Stone, IAEA, INDC(NDS)-0833, 2021). A site's number counts its element's sites in the structure's order.", "The gradients are those of the magnetic state, whose order, uneven filling of the orbitals or slight distortion can give a site a gradient or an asymmetry that the structure's symmetry forbids. Where it makes a site's atoms differ, the largest is given. An NQR line leaves out the hyperfine field of that order, which would split it.", "Our tests had no ²H. Where water or a CH₃, NH₃ or NH₄ group turns, a measured coupling is an average, and can be far smaller.", "The remaining notes are on the crystal's structure and ground state.", "In our tests on oxides, the gap in r²SCAN with a U missed measured ones by 0.5 eV on average, and was about as often too wide as too narrow.", "r²SCAN+U can choose the wrong magnetic order, or give one to a crystal that really has none."], "caution": "Some of these results are doubtful; see the notes after them.", "values": {"sites": {"K": {"Vzz_1e21_V_per_m2": -1.06, "asymmetry": 0.8, "isotope": "39K", "quadrupole_coupling_size_MHz": 1.55, "highest_NQR_line_MHz": 0.855}, "Co1": {"Vzz_1e21_V_per_m2": -10.6, "asymmetry": 0.93, "Vzz_axis": "at 40° to its shortest bond (to O)", "isotope": "59Co", "quadrupole_coupling_size_MHz": 107, "highest_NQR_line_MHz": 20.8}, "Co2": {"Vzz_1e21_V_per_m2": 9.35, "asymmetry": 0.5, "Vzz_axis": "at 62° to its shortest bond (to O)", "isotope": "59Co", "quadrupole_coupling_size_MHz": 94.9, "highest_NQR_line_MHz": 19.8}, "H1": {"Vzz_1e21_V_per_m2": 3.08, "asymmetry": 0.13, "isotope": "2H", "quadrupole_coupling_size_MHz": 0.213, "highest_NQR_line_MHz": 0.166}, "H2": {"Vzz_1e21_V_per_m2": 3.35, "asymmetry": 0.13, "isotope": "2H", "quadrupole_coupling_size_MHz": 0.231, "highest_NQR_line_MHz": 0.181}, "P1": {"Vzz_1e21_V_per_m2": 6.0, "asymmetry": 0.12}, "P2": {"Vzz_1e21_V_per_m2": 7.16, "asymmetry": 0.3}, "O1": {"Vzz_1e21_V_per_m2": 9.19, "asymmetry": 0.63, "isotope": "17O", "quadrupole_coupling_size_MHz": 5.69, "highest_NQR_line_MHz": 1.6}, "O2": {"Vzz_1e21_V_per_m2": 8.28, "asymmetry": 0.81, "isotope": "17O", "quadrupole_coupling_size_MHz": 5.13, "highest_NQR_line_MHz": 1.4}, "O3": {"Vzz_1e21_V_per_m2": 8.54, "asymmetry": 0.34, "isotope": "17O", "quadrupole_coupling_size_MHz": 5.28, "highest_NQR_line_MHz": 1.55}, "O4": {"Vzz_1e21_V_per_m2": 9.22, "asymmetry": 0.62, "isotope": "17O", "quadrupole_coupling_size_MHz": 5.71, "highest_NQR_line_MHz": 1.61}, "O5": {"Vzz_1e21_V_per_m2": 12.4, "asymmetry": 0.55, "isotope": "17O", "quadrupole_coupling_size_MHz": 7.67, "highest_NQR_line_MHz": 2.19}, "O6": {"Vzz_1e21_V_per_m2": -13.3, "asymmetry": 0.67, "isotope": "17O", "quadrupole_coupling_size_MHz": 8.22, "highest_NQR_line_MHz": 2.3}, "O7": {"Vzz_1e21_V_per_m2": 8.45, "asymmetry": 0.36, "isotope": "17O", "quadrupole_coupling_size_MHz": 5.23, "highest_NQR_line_MHz": 1.53}, "O8": {"Vzz_1e21_V_per_m2": 8.05, "asymmetry": 0.15, "isotope": "17O", "quadrupole_coupling_size_MHz": 4.98, "highest_NQR_line_MHz": 1.49}}}, "structure": {"cell": {"a": 9.123, "b": 8.11, "c": 9.223, "beta": 99.28}, "sites": [["K", "4e", 0.4244, 0.225, 0.0232], ["Co", "2a", 0, 0, 0], ["Co", "4e", 0.1349, 0.6394, 0.9978], ["H", "4e", 0.2163, 0.0331, 0.7328], ["H", "4e", 0.3757, 0.5085, 0.2035], ["P", "4e", 0.1022, 0.1977, 0.2903], ["P", "4e", 0.3041, 0.5692, 0.7344], ["O", "4e", 0.0105, 0.2042, 0.1371], ["O", "4e", 0.0402, 0.0755, 0.3895], ["O", "4e", 0.1368, 0.1354, 0.8618], ["O", "4e", 0.1831, 0.6266, 0.6099], ["O", "4e", 0.2624, 0.1243, 0.2661], ["O", "4e", 0.2721, 0.5009, 0.1546], ["O", "4e", 0.3034, 0.6608, 0.8773], ["O", "4e", 0.456, 0.5568, 0.6908]], "relaxed_in": "r²SCAN+U (U = 2.3 eV on Co)", "starting_structure": "a calculated one from the Materials Project"}, "ground_state": {"method": "r²SCAN+U", "program": "dft", "energy_above_hull_meV_per_atom": 0, "magnetic_order": "antiferromagnetic"}, "notes_on_the_results": {"notes": ["By Löwdin's projections, Co1's d orbitals hold 7.20 electrons, and dxy + dx²−y² − (dxz + dyz)/2 − dz² is −0.31, with z along the axis of Vzz; Co2's d orbitals hold 7.19 electrons, and dxy + dx²−y² − (dxz + dyz)/2 − dz² is +0.33, with z along the axis of Vzz. These counts move charge from anions to cations, so they compare only between sites with like neighbours, and to about 0.03 electron. A positive imbalance makes Vzz more positive, but uneven p orbitals, which aren't counted, often outweigh it.", "Where the asymmetry is near 1, Vzz's sign and axis say little.", "The remaining notes are on the crystal's structure and ground state.", "The electrons with a U may settle in several states, and this is the lowest that a search found in this cell."]}, "run_times": {"this_property": ["r²SCAN+U single point with electric field gradients (58 atoms, 60 k-points, spin-polarised): 2.5 min on 16 vCPUs (AMD EPYC).", "r²SCAN+U single point (58 atoms, 60 k-points, spin-polarised): 3.0 min on 16 vCPUs (AMD EPYC).", "Together these used 87 vCPU-minutes."]}}